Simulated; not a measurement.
{"subject": "A step of wet etching: the Si–O bond of Si(CH₃)₂–O in the ring Si(CH₃)₂O(SiH₂O)₂, attacked in water by OH⁻, with 3 further water molecules", "context": "The cluster is a free molecule that stands for one site of a low-k organosilicate, with no lattice to hold it. The etchant is met in TMAH, KOH and ammonia baths. Clusters and etchants are crossed systematically, so this needn't be a workable etch, and one step's rate isn't a film's etch rate.", "cluster_smiles": "C[Si:1]1(C)O[SiH2]O[SiH2][O:2]1", "etchant_smiles": "[OH-:3]", "numbered_atoms": "1 is the centre, 2 leaves it, and 3 or an atom like it attacks. Protons on N, O, S and halogens are free to move, so the names are of the starting forms.", "total_charge": -1, "method": {"search": "A learned potential (OrbMol-v2), with a correction for the solvent that we fitted to DFT, searched at random for the complexes, intermediates and saddles, with protons passing directly or by way of the other molecules. It kept only paths on which the named etchant breaks the named bond, though a water may bind the centre too, and which leave the cluster's other bonds whole. So an attack by another of the molecules, on another bond or on a capping group may be faster. Most of that search ran on a quicker network that we taught to copy the potential, which then refined the lowest. All structures are closed shells, so no path by way of radicals, or of the solid's own electrons and holes, was searched.", "structures_and_vibrations": "B3LYP-D4 in PySCF, in a C-PCM continuum of water with SMD's radii (but at least 2 Å for metals), then converged the lowest candidates, followed each saddle downhill to both its ends by relaxations in short steps, and gave the vibrations, by differences of its forces. Its basis is def2-SVP on H to F, and def2-TZVP on heavier atoms without the main groups' f functions, with diffuse functions on N, chalcogens and halogens. Every structure, vibration and energy here is from DFT or beyond. ", "energies": "Final energies are single points by PySCF, in the def2-TZVPD basis with density fitting, in SMD's continuum of water at 25 °C, with SMD18's radii for Br and I and at least 2 Å for each metal. Elements past Kr have def2's scalar-relativistic core potentials, and there is no other relativity, no spin–orbit coupling and no counterpoise correction. The second continuum is C-PCM, with 1.2 times the van der Waals radii (1.32 Å for H, and at least 2.4 Å for metals) and no surface tensions. The values in a vacuum are on the same structures. There most ions with two or more negative charges don't bind their last electrons, which only the basis holds in. CCSD(T) is a composite estimate of its basis limit in a vacuum, with ωB97M-V's solvation energy added: Hartree–Fock in quadruple zeta, MP2's correlation extrapolated from triple and quadruple zeta (both by PySCF), and Psi4's DLPNO-CCSD(T) less its local MP2 in triple zeta, with its normal cut-offs, but for a tight one on pairs and looser ones on triples. The bases are jun-cc-pV(n+d)Z for H, B to F and Al to Cl, cc-pwCVnZ for the d block, and aug-cc-pwCVnZ less its highest diffuse shell for the heavier p block, with core potentials from Cu on. The d block's outer cores and the heavier p block's d shells are correlated, and other cores are frozen. On 14 small reactions of ours, the local approximation was 0.014 eV (0.6% of their mean size) from canonical CCSD(T) on average, and at most 0.04 eV (3%), and bound every complex a little too weakly.", "charges_and_bond_orders": "Charges, Wiberg's bond orders (both in intrinsic atomic orbitals) and frontier levels are ωB97M-V's in SMD. Atoms are numbered by their lines in that point's own structure, and angles are in degrees.", "free_energies": "A free energy adds to each method's energy the zero-point and thermal terms of a rigid rotor and harmonic oscillator, with Grimme's free-rotor entropy for soft modes, at 1 mol/L. Each state is the lowest arrangement that was found for it, with no symmetry number or entropy of conformers, so values are for one bond. Changes of conformer and of hydrogen bonds, the moves of protons away from an intermediate's centre or within the reactants' and products' complexes, and a metal's uptake of water are all taken to be fast.", "barriers_and_rates": "The barrier is the largest rise in free energy along the path, from the separate reactants, their complex, or any intermediate that is reached before that rise's top. B3LYP-D4, with estimated thermal terms, judges which minima off the path are so reached. But where such a minimum seemed deep enough to raise the barrier, and its way in lay within about 30 kJ/mol of that top, ωB97M-V at 25 °C settles it for all methods. Every method's barrier is along the path that is lowest by ωB97M-V, which needn't be its own lowest. Rates are Eyring's, with no tunnelling or recrossing. The continuum is that of pure water at 25 °C at every temperature, which is a rough stand-in for a hot or concentrated bath, and its own entropy is counted in the energy. Bringing molecules together costs a gas's entropy here, so a barrier from the separate reactants probably grows too fast with temperature, by roughly 15 kJ/mol in 100 K, and these rates give no reliable activation energy."}, "known_errors": "These calculations missed their check against measurements, in every method. On 31 measured rates of molecules in water, ωB97M-V's barriers are 13 kJ/mol (17%) off on average, which is over a hundredfold in rate. It orders 49 of 53 clearly different pairs of molecules' rates rightly, but its differences are about as far off as the measured ones are large. Against 19 etch rates of Si, Ge and their compounds, each taken as one site's barrier, it's 27 kJ/mol (30%) off, and orders only 16 of 21 clear pairs rightly, so it doesn't predict selectivities. Its 22 activation energies are 30 kJ/mol (51%) too low on average. No molecule tested an oxidation, fluoride's attack on Si, or any bond of Si or Ge but Si–O, and nothing tested HfO₂, ZrO₂, a low-k film or any III–V compound but AlN. For Si–O bonds, ωB97M-V's barriers are 13 kJ/mol (19%) too high on average for four methylsiloxanes with H₃O⁺ and OH⁻, but 30 (30%) too low against six etch rates of silica. Water's own path also runs in such a bath, so a barrier above water's doesn't mean that this etchant slows the step. In our own tests, three new searches in place of the one, with an earlier and less thorough way of following them up, moved 102 barriers by 4 kJ/mol (6%) on average, 13 of them by over 10, and by at most 26. Converging and vibrating the structures again in a triple-zeta basis on every atom moved 21 smaller cases' barriers by 1.2 kJ/mol (1.4%) on average, and by at most 4. The forces leave out the grid's response. Adding it, on a finer grid, moved 34 structures' free energies by 0.3 kJ/mol on average (0.4% of a typical barrier), and by at most 3.", "separate_reactants": {"about": "The zero of every level is the cluster alone at 1 mol/L, and the etchant together with its waters at 1 mol/L, each in the continuum.", "cluster": {"centre": "Si2", "centre's_charge": 1.73, "centre's_neighbours": [{"atoms": "Si2–O8", "group": "O(Si), which leaves", "length_ang": 1.667, "bond_order": 0.7, "charge": -1.01, "hydrogen_bonds_accepted": 0}, {"atoms": "Si2–C1", "group": "CH₃", "length_ang": 1.846, "bond_order": 0.82, "charge": -0.93, "angle_from_the_leaving_atom": 109}, {"atoms": "Si2–C3", "group": "CH₃", "length_ang": 1.847, "bond_order": 0.82, "charge": -0.93, "angle_from_the_leaving_atom": 109}, {"atoms": "Si2–O4", "group": "O(Si)", "length_ang": 1.668, "bond_order": 0.7, "charge": -1.01, "hydrogen_bonds_accepted": 0, "angle_from_the_leaving_atom": 105}], "highest_filled_eV": -10.246, "lowest_empty_eV": 0.933}, "etchant_with_its_waters": {"molecules": "OH⁻ + 3 H₂O", "highest_filled_eV": -9.85}}, "mechanism": "associative: the centre takes a new group, and the bond breaks afterwards", "lowest_path_found": [{"point": "the reactants' complex", "molecules": "Si₃C₂H₁₀O₃ + OH⁻ + 3 H₂O", "free_energy_at_25_C_kJ_per_mol": {"ωB97M-V": 35.2, "PBE0-D3(BJ)": 36.5, "r²SCAN-D4": 33.3, "LC-ωPBE-D3(BJ)": 37.3, "ωB97M-V in C-PCM": 42.1}, "energy_without_thermal_terms_by_ωB97M-V_kJ_per_mol": -26.6, "centre": "Si2", "centre's_charge": 1.72, "centre's_neighbours": [{"atoms": "Si2–O8", "group": "O(Si), which leaves", "length_ang": 1.672, "bond_order": 0.69, "charge": -1.0, "hydrogen_bonds_accepted": 1}, {"atoms": "Si2–C1", "group": "CH₃", "length_ang": 1.848, "bond_order": 0.82, "charge": -0.93, "angle_from_the_leaving_atom": 109}, {"atoms": "Si2–C3", "group": "CH₃", "length_ang": 1.845, "bond_order": 0.83, "charge": -0.92, "angle_from_the_leaving_atom": 110}, {"atoms": "Si2–O4", "group": "O(Si)", "length_ang": 1.665, "bond_order": 0.71, "charge": -1.01, "hydrogen_bonds_accepted": 0, "angle_from_the_leaving_atom": 105}]}, {"point": "saddle 1", "what": "Between the two ends of its descents, Si2–O12 forms.", "unstable_mode_per_cm": "121i", "that_mode_mostly_changes": ["Si2–O12"], "free_energy_at_25_C_kJ_per_mol": {"ωB97M-V": 58.6, "PBE0-D3(BJ)": 64.7, "r²SCAN-D4": 56.4, "LC-ωPBE-D3(BJ)": 66.0, "ωB97M-V in C-PCM": 59.2}, "energy_without_thermal_terms_by_ωB97M-V_kJ_per_mol": -3.8, "centre": "Si2", "centre's_charge": 1.68, "centre's_neighbours": [{"atoms": "Si2–O8", "group": "O(Si), which leaves", "length_ang": 1.717, "bond_order": 0.63, "charge": -1.02, "hydrogen_bonds_accepted": 0}, {"atoms": "Si2–C1", "group": "CH₃", "length_ang": 1.861, "bond_order": 0.82, "charge": -0.9, "angle_from_the_leaving_atom": 101}, {"atoms": "Si2–C3", "group": "CH₃", "length_ang": 1.861, "bond_order": 0.82, "charge": -0.9, "angle_from_the_leaving_atom": 102}, {"atoms": "Si2–O4", "group": "O(Si)", "length_ang": 1.668, "bond_order": 0.7, "charge": -1.0, "hydrogen_bonds_accepted": 0, "angle_from_the_leaving_atom": 99}, {"atoms": "Si2–O12", "group": "OH", "length_ang": 2.577, "bond_order": 0.14, "charge": -0.92, "hydrogen_bonds_accepted": 2, "angle_from_the_leaving_atom": 174}]}, {"point": "intermediate 1", "what": "an adduct", "molecules": "Si₃C₂H₁₁O₄⁻ + 3 H₂O", "free_energy_at_25_C_kJ_per_mol": {"ωB97M-V": 41.3, "PBE0-D3(BJ)": 49.4, "r²SCAN-D4": 42.8, "LC-ωPBE-D3(BJ)": 49.0, "ωB97M-V in C-PCM": 39.9}, "energy_without_thermal_terms_by_ωB97M-V_kJ_per_mol": -31.4, "centre": "Si2", "centre's_charge": 1.65, "centre's_neighbours": [{"atoms": "Si2–O8", "group": "O(Si), which leaves", "length_ang": 1.849, "bond_order": 0.48, "charge": -1.04, "hydrogen_bonds_accepted": 0}, {"atoms": "Si2–C1", "group": "CH₃", "length_ang": 1.887, "bond_order": 0.78, "charge": -0.9, "angle_from_the_leaving_atom": 92}, {"atoms": "Si2–C3", "group": "CH₃", "length_ang": 1.884, "bond_order": 0.8, "charge": -0.89, "angle_from_the_leaving_atom": 91}, {"atoms": "Si2–O4", "group": "O(Si)", "length_ang": 1.704, "bond_order": 0.66, "charge": -1.0, "hydrogen_bonds_accepted": 0, "angle_from_the_leaving_atom": 90}, {"atoms": "Si2–O12", "group": "OH", "length_ang": 1.886, "bond_order": 0.44, "charge": -0.85, "hydrogen_bonds_accepted": 2, "angle_from_the_leaving_atom": 174}]}, {"point": "saddle 2", "what": "Between the two ends of its descents, Si2–O8 breaks.", "unstable_mode_per_cm": "107i", "that_mode_mostly_changes": ["Si2–O8"], "free_energy_at_25_C_kJ_per_mol": {"ωB97M-V": 43.0, "PBE0-D3(BJ)": 53.6, "r²SCAN-D4": 46.9, "LC-ωPBE-D3(BJ)": 54.0, "ωB97M-V in C-PCM": 42.3}, "energy_without_thermal_terms_by_ωB97M-V_kJ_per_mol": -30.1, "centre": "Si2", "centre's_charge": 1.65, "centre's_neighbours": [{"atoms": "Si2–O8", "group": "O(Si), which leaves", "length_ang": 2.176, "bond_order": 0.27, "charge": -1.04, "hydrogen_bonds_accepted": 1}, {"atoms": "Si2–C1", "group": "CH₃", "length_ang": 1.875, "bond_order": 0.81, "charge": -0.89, "angle_from_the_leaving_atom": 82}, {"atoms": "Si2–C3", "group": "CH₃", "length_ang": 1.879, "bond_order": 0.81, "charge": -0.89, "angle_from_the_leaving_atom": 84}, {"atoms": "Si2–O4", "group": "O(Si)", "length_ang": 1.68, "bond_order": 0.69, "charge": -1.0, "hydrogen_bonds_accepted": 0, "angle_from_the_leaving_atom": 89}, {"atoms": "Si2–O11", "group": "OH", "length_ang": 1.769, "bond_order": 0.57, "charge": -0.91, "hydrogen_bonds_accepted": 1, "angle_from_the_leaving_atom": 175}]}, {"point": "the products' complex", "molecules": "Si₃C₂H₁₁O₄⁻ + 3 H₂O", "free_energy_at_25_C_kJ_per_mol": {"ωB97M-V": -19.7, "PBE0-D3(BJ)": -20.8, "r²SCAN-D4": -25.3, "LC-ωPBE-D3(BJ)": -15.8, "ωB97M-V in C-PCM": -17.3}, "energy_without_thermal_terms_by_ωB97M-V_kJ_per_mol": -87.1, "centre": "Si2", "centre's_charge": 1.71, "centre's_neighbours": [{"atoms": "Si2–O8", "group": "O(Si), which leaves", "length_ang": 3.603, "bond_order": 0, "charge": -1.04, "hydrogen_bonds_accepted": 3}, {"atoms": "Si2–C1", "group": "CH₃", "length_ang": 1.856, "bond_order": 0.81, "charge": -0.92}, {"atoms": "Si2–C3", "group": "CH₃", "length_ang": 1.85, "bond_order": 0.83, "charge": -0.92}, {"atoms": "Si2–O4", "group": "O(Si)", "length_ang": 1.666, "bond_order": 0.69, "charge": -1.01, "hydrogen_bonds_accepted": 0}, {"atoms": "Si2–O10", "group": "OH", "length_ang": 1.656, "bond_order": 0.76, "charge": -0.91, "hydrogen_bonds_accepted": 1}]}], "barrier": {"at_25_C_kJ_per_mol": {"ωB97M-V": 58.6, "PBE0-D3(BJ)": 64.7, "r²SCAN-D4": 56.4, "LC-ωPBE-D3(BJ)": 66.0, "ωB97M-V in C-PCM": 59.2}, "range_over_the_methods_kJ_per_mol": 9.6, "that_range_as_percent_of_ωB97M-V's_barrier": 16, "by_ωB97M-V_it_runs": "from the separate reactants to saddle 1", "its_parts_by_ωB97M-V_kJ_per_mol": {"energy_in_a_vacuum": -57.1, "the_continuum": 53.3, "zero_point_energy": 7.6, "thermal_enthalpy": -1.1, "minus_T_times_entropy": 55.8}, "the_same_rise_by_the_structures'_B3LYP-D4_kJ_per_mol": 63.4}, "rates": [{"celsius": 25, "barrier_by_ωB97M-V_kJ_per_mol": 58.6, "log10_of_the_rate_per_second_with_1_mol_per_L_of_etchant": {"ωB97M-V": 2.5, "PBE0-D3(BJ)": 1.5, "r²SCAN-D4": 2.9, "LC-ωPBE-D3(BJ)": 1.2, "ωB97M-V in C-PCM": 2.4}, "log10_of_the_dilute_rate_constant_from_the_separate_reactants_by_ωB97M-V_L_per_mol_s": 2.5}, {"celsius": 80, "barrier_by_ωB97M-V_kJ_per_mol": 69.1, "log10_of_the_rate_per_second_with_1_mol_per_L_of_etchant": {"ωB97M-V": 2.6, "PBE0-D3(BJ)": 1.7, "r²SCAN-D4": 3.0, "LC-ωPBE-D3(BJ)": 1.5, "ωB97M-V in C-PCM": 2.6}}], "net_reaction": {"about": "That bond's reaction with the neutral reagent, between separate molecules in the continuum with no explicit water, each at 1 mol/L but for water, which is pure. Against eight measured equilibria, ωB97M-V's net reactions are 28 kJ/mol (109%) too favourable for the four in which HF replaces a borate's OH, and 6 (47%) off on average for the rest.", "smiles": "C[Si]1(C)O[SiH2]O[SiH2]O1 + O >> C[Si](C)(O)O[SiH2]O[SiH2]O", "free_energy_at_25_C_kJ_per_mol": {"ωB97M-V": 13.0, "PBE0-D3(BJ)": 10.1, "r²SCAN-D4": 8.2, "LC-ωPBE-D3(BJ)": 14.8, "CCSD(T)": 16.1, "ωB97M-V in C-PCM": 11.7}, "energy_without_thermal_terms_by_ωB97M-V_kJ_per_mol": -16.3}, "starts_in_the_search": 9913, "series": ["Si(CH₃)₂ in a ring of O and SiH₂, in which what changes is the ring's size", "Si(CH₃)₂–O in the ring Si(CH₃)₂O(SiH₂O)₂ with each etchant"], "structures_ang": {"the separate cluster": ["C -1.811 -0.753 -1.315", "Si -0.518 -0.552 -0.012", "C -0.571 -1.838 1.313", "O 0.989 -0.556 -0.724", "Si 2.221 0.526 -0.805", "O 1.743 1.873 0.025", "Si 0.340 2.256 0.810", "O -0.658 0.959 0.678", "H -1.728 0.039 -2.076", "H -2.819 -0.704 -0.870", "H -1.705 -1.729 -1.816", "H -0.432 -2.843 0.882", "H 0.223 -1.665 2.058", "H -1.544 -1.819 1.831", "H 2.480 0.889 -2.212", "H 3.427 -0.033 -0.163", "H -0.276 3.431 0.163", "H 0.639 2.521 2.232"], "the reactants' complex": ["C 2.825 -1.671 0.477", "Si 1.452 -0.518 0.030", "C 0.531 -1.007 -1.491", "O 2.061 1.021 -0.153", "Si 2.000 2.389 0.752", "O 1.012 2.076 2.039", "Si 0.131 0.748 2.466", "O 0.397 -0.408 1.323", "O -1.395 2.149 -0.587", "O -2.133 -1.846 0.896", "O -3.032 0.111 -0.595", "O -2.908 -0.919 -2.989", "H 3.564 -1.730 -0.338", "H 2.433 -2.685 0.658", "H 3.341 -1.331 1.390", "H -0.272 -0.289 -1.716", "H 1.218 -1.046 -2.351", "H 0.081 -2.005 -1.366", "H 1.448 3.499 -0.046", "H 3.348 2.717 1.259", "H -1.303 1.085 2.510", "H 0.607 0.267 3.778", "H -0.741 1.945 -1.271", "H -2.517 -1.094 0.334", "H -1.235 -1.535 1.101", "H -3.932 0.390 -0.374", "H -2.034 1.358 -0.593", "H -2.971 -0.513 -2.056", "H -1.975 -1.158 -3.087"], "saddle 1": ["C 1.957 1.339 -0.707", "Si 0.345 0.471 -1.039", "C 0.282 -0.870 -2.328", "O -0.620 0.217 0.298", "Si -1.966 0.835 0.972", "O -2.541 2.013 -0.040", "Si -1.919 2.554 -1.478", "O -0.556 1.727 -1.787", "O -0.625 -1.738 3.139", "O 1.731 -0.306 2.553", "O -0.394 -3.065 0.665", "O 1.505 -1.418 0.276", "H 2.127 2.108 -1.477", "H 1.909 1.849 0.269", "H 2.816 0.656 -0.691", "H 1.257 -1.364 -2.451", "H -0.029 -0.454 -3.299", "H -0.448 -1.642 -2.036", "H -2.999 -0.212 1.111", "H -1.658 1.449 2.280", "H -1.636 4.002 -1.350", "H -2.926 2.326 -2.539", "H 0.170 -1.169 3.027", "H 1.698 -0.733 1.607", "H 1.569 0.637 2.408", "H -0.655 -2.242 2.294", "H -1.095 -2.818 0.045", "H 2.306 -1.725 -0.169", "H 0.395 -2.427 0.447"], "intermediate 1": ["C 1.779 1.424 -0.761", "Si 0.388 0.165 -0.964", "C 0.337 -1.038 -2.412", "O -0.795 0.055 0.258", "Si -1.929 0.951 0.987", "O -2.264 2.272 0.051", "Si -1.615 2.599 -1.450", "O -0.654 1.387 -1.881", "O -0.599 -1.991 3.233", "O 1.546 -0.264 2.599", "O -0.194 -3.213 0.721", "O 1.293 -1.109 0.093", "H 1.894 2.046 -1.662", "H 1.516 2.106 0.067", "H 2.752 0.972 -0.515", "H 0.110 -0.548 -3.371", "H -0.454 -1.784 -2.222", "H 1.281 -1.596 -2.514", "H -3.165 0.154 1.159", "H -1.457 1.435 2.305", "H -0.900 3.897 -1.330", "H -2.742 2.765 -2.403", "H 0.120 -1.329 3.127", "H 1.482 -0.546 1.638", "H 1.286 0.669 2.601", "H -0.567 -2.484 2.383", "H -0.960 -3.199 0.128", "H 2.141 -1.365 -0.297", "H 0.370 -2.433 0.433"], "saddle 2": ["C -1.098 0.030 -1.463", "Si 0.510 -0.385 -0.593", "C 0.755 -0.975 1.174", "O 1.903 0.257 -1.278", "Si 2.698 1.652 -1.530", "O 2.492 2.668 -0.251", "Si 1.204 2.656 0.816", "O 0.153 1.544 0.351", "O -2.074 1.108 1.714", "O -2.997 -1.542 1.375", "O 0.641 -1.970 -1.367", "O -1.527 -3.261 -0.343", "H -1.375 -0.737 -2.202", "H -0.999 0.997 -1.980", "H -1.925 0.132 -0.745", "H 1.432 -0.309 1.727", "H -0.207 -0.977 1.710", "H 1.160 -1.999 1.211", "H 2.193 2.309 -2.760", "H 4.144 1.366 -1.667", "H 1.793 2.413 2.163", "H 0.631 4.031 0.812", "H -1.844 1.196 2.651", "H -2.425 -2.052 0.762", "H -2.604 -0.643 1.435", "H 1.424 -2.471 -1.094", "H -1.218 1.290 1.220", "H -0.730 -2.844 -0.766", "H -2.111 -3.485 -1.082"], "the products' complex": ["C -1.224 -2.008 -1.147", "Si 0.298 -1.581 -0.175", "C 1.135 -3.039 0.596", "O 1.376 -0.843 -1.209", "Si 1.822 0.660 -1.677", "O 0.521 1.621 -1.899", "Si -0.843 2.295 -1.224", "O -1.205 1.672 0.206", "O -3.537 0.401 0.507", "O -0.063 -0.504 1.030", "O 1.954 0.691 2.447", "O 0.052 2.854 2.303", "H -1.670 -1.102 -1.590", "H -0.985 -2.707 -1.966", "H -1.980 -2.481 -0.500", "H 2.023 -2.725 1.168", "H 1.459 -3.754 -0.178", "H 0.450 -3.564 1.281", "H 2.533 0.541 -2.967", "H 2.703 1.251 -0.642", "H -1.920 2.072 -2.229", "H -0.567 3.758 -1.148", "H -2.672 0.885 0.383", "H -0.537 0.345 0.731", "H -3.360 -0.493 0.180", "H 1.271 0.190 1.936", "H 2.642 0.895 1.796", "H -0.448 2.461 1.540", "H 0.773 2.209 2.451"]}, "run_times": ["search by a learned potential (OrbMol-v2) plus a model of solvation (29 atoms): 1,119 s on 32 vCPUs (AMD EPYC).", "convergence of saddles, with the descents to their ends, by B3LYP-D4 in C-PCM water, in PySCF, 2 runs (29 atoms): 635 to 713 s each on 8 vCPUs (AMD EPYC, Intel Xeon).", "relaxation of the lowest candidates by B3LYP-D4 in C-PCM water, in PySCF, 5 runs (18 to 29 atoms): 38 to 530 s each on 8 vCPUs (AMD EPYC).", "vibrations by B3LYP-D4 in C-PCM water, in PySCF, 5 runs (29 atoms): 570 to 900 s each on 32 vCPUs (AMD EPYC, Intel Xeon).", "search by a learned potential (OrbMol-v2) plus a model of solvation, 3 runs (11 to 21 atoms): 29 to 298 s each on 16 vCPUs (AMD EPYC).", "vibrations by B3LYP-D4 in C-PCM water, in PySCF, 2 runs (18 to 21 atoms): 244 to 471 s each on 16 vCPUs (AMD EPYC).", "relaxation of the lowest candidates by B3LYP-D4 in C-PCM water, in PySCF, 2 runs (3 to 11 atoms): 17 to 108 s each on 4 vCPUs (AMD EPYC).", "vibrations by B3LYP-D4 in C-PCM water, in PySCF, 2 runs (3 to 11 atoms): 7 to 101 s each on 4 vCPUs (AMD EPYC).", "search by a learned potential (OrbMol-v2) plus a model of solvation (3 atoms): 10 s on 4 vCPUs (AMD EPYC).", "def2-TZVPD single points in PySCF, in four functionals in SMD water, and in ωB97M-V also in C-PCM and a vacuum, 5 runs (29 atoms): 559 to 822 s each on 8 vCPUs (AMD EPYC, Intel Xeon).", "def2-TZVPD single points in PySCF, in four functionals in SMD water, and in ωB97M-V also in C-PCM and a vacuum, 4 runs (3 to 21 atoms): 18 to 446 s each on 4 vCPUs (AMD EPYC)."]}